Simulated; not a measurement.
{"formula": "YMnGe", "space_group": "P4/nmm", "property": "relaxed structure and formation energy", "method": {"name": "r²SCAN", "program": "dft", "known_error": "On magnetic metals in our tests, it missed measured formation enthalpies by 0.08 eV per atom and volumes by 2% on average. Its competing phases and elements may have used any of our builds. Put on one zero, their energies agreed within 0.13 meV per atom in nine of ten, but about one magnetic run in fifty ended in another state."}, "notes": ["A learned potential took the relaxation's first steps, and DFT finished it. No distortion of lower symmetry was looked for, except any that an order of spins or orbitals brings, so the crystal may be unstable against one.", "The hull is built from a list of measured and predicted phases of these elements, in the same method. Most of those were relaxed by a learned potential and then loosely by DFT, which in a few left the potential's cell as it was.", "In our tests the cohesive energies of 22 transition metals missed by 0.4 eV per atom on average, and a compound carries its elements' errors in proportion.", "The formation energy is relative to hcp Y (ferromagnetic in r²SCAN, unlike the real metal; the moments lower that metal by about 40 meV per Y atom), antiferromagnetic δ-Mn (lower in r²SCAN than its usual form) and diamond Ge.", "r²SCAN can give a metal moments that are too large, or that the real one lacks, and can choose the wrong order.", "r²SCAN's large moments on Mn made several metals' volumes over 5% too large in our tests."], "caution": "Some of these results are doubtful; see the notes after them.", "values": {"formation_energy_eV_per_atom": -0.716, "energy_above_hull_meV_per_atom": 0, "cohesive_energy_eV_per_atom": 4.46, "band_gap_eV": 0.0, "states_at_fermi_level_per_eV_per_atom": 0.25, "unenhanced_sommerfeld_coefficient_mJ_per_K2_per_mol_of_atoms": 0.6, "density_g_per_cm3": 5.98, "volume_Å3_per_atom": 20.03, "magnetic_order": "antiferromagnetic", "kind_of_order_is_decided_in_this_method": true, "net_moment_μB_per_formula_unit": 0.0, "dimensions_of_bonding": 3, "is_polar": false, "nearest_neighbours_Å": {"Mn–Ge": 2.62, "Y–Ge": 3.01}, "neighbours": {"Y": "5 Ge (4 at 3.01 and 1 at 3.07 Å), 4 Mn at 3.24 Å and 4 Y at 3.62 Å", "Mn": "4 Ge at 2.62 Å, 4 Mn at 2.88 Å and 4 Y at 3.24 Å", "Ge": "4 Mn at 2.62 Å and 5 Y (4 at 3.01 and 1 at 3.07 Å)"}, "lowest_mixture_of_other_formulas": [{"formula": "Y4Ge3", "space_group": "I-43d", "share_of_atoms": 0.467, "formation_energy_eV_per_atom": -1.013, "structure_is_by_analogy": true}, {"formula": "YMn2Ge2", "space_group": "I4/mmm", "share_of_atoms": 0.333, "formation_energy_eV_per_atom": -0.588, "structure_is_from": "the Materials Project"}, {"formula": "Mn", "share_of_atoms": 0.2}], "energy_above_that_mixture_meV_per_atom": -47}, "measured": ["Measured on YMnGe (Pnma): volume 19.69 Å³/atom (diffraction)."], "structure": {"origin_choice": 2, "cell": {"a": 4.075, "c": 7.236}, "sites": [["Y", "2c", 0.25, 0.25, 0.3481], ["Mn", "2a", 0.75, 0.25, 0], ["Ge", "2c", 0.25, 0.25, 0.7725]], "relaxed_in": "r²SCAN", "before_relaxation": {"source": "a calculated one from the Alexandria database", "space_group": "P4/nmm", "origin_choice": 2, "cell": {"a": 3.976, "c": 7.237}, "sites": [["Y", "2c", 0.25, 0.25, 0.3317], ["Mn", "2a", 0.75, 0.25, 0], ["Ge", "2c", 0.25, 0.25, 0.7848]]}}, "notes_on_the_results": {"notes": ["The states at the Fermi level are averaged over about 0.1 eV. Its bands overlap so little that this average may be what gives it most of them, so they and the Sommerfeld coefficient are only rough.", "Another structure of this formula, a measured one (COD 1533963) in space group Pnma, lies 12 meV per atom above the crystal.", "The relaxed crystal is itself among the listed phases, one built by analogy with a form of YMnSi.", "Any gap is under 0.05 eV, as the valence and conduction bands touch or nearly do. They are at most 0.02 eV apart."]}, "run_times": {"relaxation_and_ground_state": ["The learned potential PET-OMat, first guess at the structure, which DFT may not use (6 atoms): 11 s on 4 vCPUs (AMD EPYC).", "r²SCAN single point, 11 runs (spin-polarised): from 4 s (6 atoms, 72 k-points) to 29 s (12 atoms, 147 k-points, light settings) on 4 vCPUs, summing to 2.2 min.", "r²SCAN single point, 4 runs (spin-polarised, light settings): from 11 s (12 atoms, 144 k-points) to 23 s (24 atoms, 90 k-points) on 16 vCPUs (Intel Xeon), summing to 70 s.", "r²SCAN relaxation, 3 runs (spin-polarised): from 17 s (6 atoms, 294 k-points, 6 steps) to 39 s (12 atoms, 150 k-points, 5 steps) on 16 vCPUs (Intel Xeon), summing to 76 s.", "r²SCAN single point with band energies, 2 runs (6 atoms, 720 k-points, spin-polarised): 26 s (bands at 561 k-points) and 46 s (bands at 188 k-points) on 16 vCPUs (Intel Xeon).", "r²SCAN single point with band energies (6 atoms, 720 k-points, bands at 30 k-points, spin-polarised): 17 s on 4 vCPUs (AMD EPYC).", "Together these used 69 vCPU-minutes."]}}